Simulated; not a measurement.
{"material": "amorphous Ga₀.₈Zr₀.₂O₁.₆ on SiGe₃", "family": "amorphous insulators on silicon, germanium and other cubic channels", "design": {"channel": "SiGe3", "host": "Ga", "guest": "Zr", "share": 0.2, "nitrogen": 0}, "what": "one cell of amorphous Ga₀.₈Zr₀.₂O₁.₆", "formula": "Ga36Zr9O72", "method": "Quenched from the melt with the learned potential PET-MAD, which also gave the vibrations, and relaxed with its cell in r²SCAN (our DFT code). The gap with vibrations is from one snapshot, so its difference from the gap at rest is noisy. A gap is at Γ. It passes over one filled level for every 20 anions, and up to as many empty ones that are spread over fewer than ten atoms. The optical permittivity is from r²SCAN in VASP.", "check_against_measurements": {"summary": "This method failed its check, against internal photoemission from one group on 12 channels and photoemission from seven groups on silicon. Between channels, a change in the insulator's conduction edge over the channel's valence edge was 0.68 eV off (root mean square), where 0.5 was allowed and predicting no change gives 0.70. A change of insulator was 0.69 eV off for electrons, against 0.64, and 0.87 for holes, against 0.92. Without silica, both were about twice as far off as predicting no change. Against internal photoemission, the conduction edges of insulators other than silica lay 0.5 eV too low on silicon, on average, and 0.5 eV too high on germanium. Barriers for holes were 0.7 eV too high on average, and Al₂O₃'s and HfO₂'s on silicon 0.9 to 2.3 eV too high. Nine of the alloy channels weren't compared, SiGe among them. The channel's gap, which the barrier for electrons subtracts, is unchecked, as are the density, the permittivity and the bonds.", "properties": {}}, "caveats": ["By our own rule, a cell is partly crystallised if its cations' strongest Bragg peak is over half a perfect crystal's. Glassy ones have 0.15 to 0.4 of it, and some lie between.", "The hybrid's gaps of these glasses can miss those of real films by about 2 eV either way. Silica's is 9.9 eV against a measured 8.9 (Afanas'ev and Stesmans, 2000)."], "quench_ps": 14.4, "partly_crystallised": false, "density_g_cm3": 4.884, "optical_permittivity_zz": 3.525, "gap_ev": {"r2scan": 3.282, "hse06": 4.415, "dielectric_dependent_pbe0": 5.492, "dielectric_dependent_pbe0_with_vibrations": 5.231}, "cations": {"Ga": {"anions_around": 4.417, "median_bond_angstrom": 1.879}, "Zr": {"anions_around": 6.222, "median_bond_angstrom": 2.115}}, "largest_force_left_ev_angstrom": 0.056, "structure_from_learned_potential": {"lattice_angstrom": [[11.561, 0.0, 0.0], [0.0, 11.561, 0.0], [0.0, 0.0, 11.561]], "sites_fractional": [["O", 0.7854, 0.6742, 0.1911], ["O", 0.9928, 0.8892, 0.5011], ["O", 0.4204, 0.5875, 0.1664], ["O", 0.0286, 0.0298, 0.2358], ["Ga", 0.9642, 0.2305, 0.4818], ["Ga", 0.0331, 0.8623, 0.1933], ["Ga", 0.4045, 0.5433, 0.3265], ["Ga", 0.6713, 0.4509, 0.4172], ["O", 0.1898, 0.2665, 0.2036], ["O", 0.5845, 0.3187, 0.4237], ["O", 0.8618, 0.1216, 0.4243], ["Ga", 0.5055, 0.1951, 0.6484], ["Zr", 0.6677, 0.652, 0.6308], ["O", 0.7336, 0.5045, 0.5654], ["Ga", 0.6755, 0.3701, 0.0526], ["Ga", 0.7122, 0.0853, 0.4639], ["Ga", 0.1928, 0.3765, 0.4558], ["O", 0.6754, 0.1211, 0.302], ["O", 0.7741, 0.9792, 0.5881], ["Ga", 0.9432, 0.4542, 0.3372], ["O", 0.4247, 0.9834, 0.9182], ["Ga", 0.4215, 0.2788, 0.4378], ["O", 0.3478, 0.8393, 0.1748], ["Ga", 0.8514, 0.7227, 0.3335], ["O", 0.3632, 0.7846, 0.7063], ["O", 0.4526, 0.2091, 0.0119], ["Ga", 0.3871, 0.1556, 0.1482], ["Zr", 0.3593, 0.9685, 0.7547], ["O", 0.8957, 0.8702, 0.29], ["O", 0.9613, 0.5609, 0.6851], ["O", 0.7552, 0.3806, 0.7784], ["O", 0.4469, 0.1232, 0.502], ["O", 0.997, 0.5951, 0.9312], ["Ga", 0.4633, 0.3061, 0.8886], ["O", 0.5299, 0.7215, 0.5399], ["O", 0.787, 0.7708, 0.6829], ["O", 0.5532, 0.5479, 0.7318], ["O", 0.024, 0.6952, 0.1777], ["O", 0.5665, 0.7444, 0.0184], ["Ga", 0.2837, 0.5826, 0.0798], ["Ga", 0.2964, 0.8857, 0.3207], ["Ga", 0.224, 0.0871, 0.4926], ["O", 0.7707, 0.4917, 0.0069], ["Zr", 0.1346, 0.6562, 0.3314], ["O", 0.1467, 0.8313, 0.3172], ["O", 0.9815, 0.4517, 0.1746], ["O", 0.5585, 0.4229, 0.9459], ["O", 0.5184, 0.9595, 0.663], ["Ga", 0.1594, 0.1138, 0.2261], ["O", 0.6731, 0.9994, 0.8562], ["Ga", 0.9659, 0.0024, 0.3831], ["Ga", 0.6109, 0.9824, 0.2474], ["Zr", 0.5791, 0.0691, 0.9825], ["O", 0.6175, 0.9487, 0.4127], ["O", 0.1112, 0.8881, 0.0602], ["O", 0.6982, 0.2198, 0.9935], ["O", 0.4388, 0.2292, 0.2752], ["O", 0.8432, 0.744, 0.972], ["Ga", 0.74, 0.2303, 0.8352], ["Ga", 0.107, 0.4846, 0.8868], ["O", 0.1794, 0.3966, 0.6277], ["Ga", 0.1162, 0.8661, 0.6068], ["O", 0.5713, 0.212, 0.8051], ["Ga", 0.665, 0.4947, 0.8525], ["O", 0.6546, 0.1494, 0.6044], ["O", 0.7518, 0.6101, 0.7936], ["O", 0.3064, 0.71, 0.9864], ["O", 0.7425, 0.7187, 0.4494], ["Ga", 0.1345, 0.4013, 0.155], ["O", 0.5804, 0.8, 0.2479], ["O", 0.1842, 0.5995, 0.7973], ["O", 0.3228, 0.6709, 0.3796], ["Ga", 0.3587, 0.7215, 0.5462], ["Ga", 0.9953, 0.238, 0.7605], ["O", 0.2033, 0.5397, 0.2172], ["O", 0.8672, 0.1531, 0.7947], ["Ga", 0.8509, 0.4388, 0.6614], ["O", 0.2298, 0.8828, 0.85], ["O", 0.2593, 0.0701, 0.1043], ["O", 0.6932, 0.9619, 0.1023], ["O", 0.3294, 0.5721, 0.6097], ["O", 0.2033, 0.4588, 0.0145], ["Ga", 0.5952, 0.7271, 0.3908], ["Ga", 0.2765, 0.7263, 0.8272], ["Zr", 0.9046, 0.6937, 0.8082], ["Ga", 0.4691, 0.7388, 0.1415], ["Ga", 0.4229, 0.4691, 0.6823], ["Ga", 0.2543, 0.2654, 0.6969], ["O", 0.4513, 0.3376, 0.5983], ["O", 0.3394, 0.4124, 0.3865], ["O", 0.3492, 0.373, 0.799], ["Zr", 0.2698, 0.9097, 0.0231], ["Ga", 0.489, 0.9712, 0.5039], ["O", 0.0249, 0.3616, 0.8541], ["O", 0.497, 0.0347, 0.1471], ["Ga", 0.8807, 0.8713, 0.6101], ["O", 0.1311, 0.1729, 0.7234], ["O", 0.2623, 0.0447, 0.3384], ["O", 0.0436, 0.3388, 0.3918], ["O", 0.6342, 0.3805, 0.1977], ["O", 0.3792, 0.8689, 0.4551], ["Ga", 0.671, 0.0144, 0.7022], ["Zr", 0.7142, 0.7934, 0.0774], ["O", 0.9319, 0.3093, 0.6155], ["O", 0.1396, 0.5287, 0.4518], ["O", 0.3655, 0.1444, 0.7237], ["Zr", 0.9046, 0.5899, 0.0801], ["O", 0.2644, 0.2392, 0.5044], ["O", 0.1783, 0.7299, 0.5557], ["Ga", 0.5992, 0.2548, 0.2775], ["Zr", 0.1402, 0.5647, 0.6242], ["O", 0.9581, 0.6118, 0.3775], ["O", 0.23, 0.976, 0.6094], ["O", 0.0691, 0.1083, 0.464], ["O", 0.0019, 0.8234, 0.7178], ["O", 0.563, 0.5649, 0.3684], ["O", 0.8082, 0.3927, 0.371]]}, "structure_after_r2scan": {"lattice_angstrom": [[11.388, -0.17, -0.375], [-0.17, 11.732, 0.114], [-0.375, 0.114, 11.424]], "sites_fractional": [["O", 0.7771, 0.6616, 0.1767], ["O", 0.975, 0.8878, 0.471], ["O", 0.4267, 0.5939, 0.1713], ["O", 0.0205, 0.0292, 0.2318], ["Ga", 0.966, 0.2374, 0.4815], ["Ga", 0.0267, 0.8645, 0.1842], ["Ga", 0.4158, 0.5512, 0.3333], ["Ga", 0.6821, 0.4537, 0.426], ["O", 0.1771, 0.2675, 0.1941], ["O", 0.5896, 0.3227, 0.4298], ["O", 0.8617, 0.1255, 0.4219], ["Ga", 0.5053, 0.1873, 0.6545], ["Zr", 0.6618, 0.6355, 0.6411], ["O", 0.743, 0.5057, 0.5754], ["Ga", 0.6833, 0.3608, 0.0618], ["Ga", 0.7181, 0.0828, 0.4783], ["Ga", 0.1976, 0.3794, 0.454], ["O", 0.6579, 0.118, 0.3212], ["O", 0.7855, 0.979, 0.5986], ["Ga", 0.953, 0.4619, 0.3428], ["O", 0.4189, 0.983, 0.9198], ["Ga", 0.4254, 0.2853, 0.4412], ["O", 0.3447, 0.8392, 0.174], ["Ga", 0.8497, 0.7224, 0.3166], ["O", 0.3605, 0.783, 0.7048], ["O", 0.4564, 0.2039, 0.0167], ["Ga", 0.3861, 0.1524, 0.1494], ["Zr", 0.3558, 0.9635, 0.7504], ["O", 0.8711, 0.8578, 0.2336], ["O", 0.9697, 0.5676, 0.6799], ["O", 0.7487, 0.3702, 0.7777], ["O", 0.4354, 0.1181, 0.5016], ["O", 0.9989, 0.6019, 0.9288], ["Ga", 0.4658, 0.2979, 0.8911], ["O", 0.534, 0.7279, 0.547], ["O", 0.7695, 0.77, 0.6871], ["O", 0.5532, 0.5413, 0.7422], ["O", 0.0299, 0.696, 0.1717], ["O", 0.5736, 0.7642, 0.0234], ["Ga", 0.2838, 0.5805, 0.0806], ["Ga", 0.2949, 0.8952, 0.3144], ["Ga", 0.2396, 0.0904, 0.4881], ["O", 0.7794, 0.4777, 0.0058], ["Zr", 0.1398, 0.6603, 0.3267], ["O", 0.144, 0.8357, 0.3132], ["O", 0.9787, 0.4588, 0.1776], ["O", 0.5642, 0.4131, 0.9488], ["O", 0.5191, 0.9609, 0.6725], ["Ga", 0.1524, 0.1165, 0.2114], ["O", 0.6754, 0.9934, 0.8711], ["Ga", 0.9733, 0.022, 0.3829], ["Ga", 0.6083, 0.9784, 0.2542], ["Zr", 0.5783, 0.0652, 0.989], ["O", 0.6158, 0.9383, 0.4252], ["O", 0.1034, 0.8915, 0.0524], ["O", 0.7066, 0.2152, 0.0059], ["O", 0.4331, 0.2362, 0.2755], ["O", 0.8467, 0.7516, 0.9664], ["Ga", 0.7398, 0.2269, 0.8469], ["Ga", 0.0951, 0.49, 0.8795], ["O", 0.1758, 0.3954, 0.6237], ["Ga", 0.1053, 0.8598, 0.581], ["O", 0.5693, 0.2004, 0.8154], ["Ga", 0.6763, 0.4831, 0.8593], ["O", 0.654, 0.1402, 0.613], ["O", 0.7694, 0.5943, 0.7951], ["O", 0.3106, 0.7093, 0.9896], ["O", 0.7659, 0.7468, 0.4495], ["Ga", 0.1283, 0.4057, 0.1563], ["O", 0.585, 0.8054, 0.2534], ["O", 0.1897, 0.5934, 0.7944], ["O", 0.3279, 0.6702, 0.3819], ["Ga", 0.3604, 0.7221, 0.5458], ["Ga", 0.9871, 0.2322, 0.7624], ["O", 0.2063, 0.5411, 0.2163], ["O", 0.8611, 0.1467, 0.8061], ["Ga", 0.8673, 0.4347, 0.6844], ["O", 0.2258, 0.874, 0.8444], ["O", 0.2508, 0.073, 0.0959], ["O", 0.6907, 0.9741, 0.1131], ["O", 0.3313, 0.5708, 0.6094], ["O", 0.1937, 0.4584, 0.0122], ["Ga", 0.6038, 0.7511, 0.4056], ["Ga", 0.2791, 0.7236, 0.8273], ["Zr", 0.9079, 0.7036, 0.8029], ["Ga", 0.4718, 0.7452, 0.138], ["Ga", 0.42, 0.461, 0.6832], ["Ga", 0.2492, 0.2616, 0.6968], ["O", 0.4655, 0.335, 0.605], ["O", 0.3462, 0.4195, 0.3903], ["O", 0.3491, 0.3645, 0.7974], ["Zr", 0.2643, 0.9124, 0.0194], ["Ga", 0.4901, 0.9717, 0.5111], ["O", 0.9933, 0.3808, 0.8241], ["O", 0.4885, 0.0308, 0.1529], ["Ga", 0.8533, 0.8442, 0.5709], ["O", 0.1299, 0.1781, 0.7527], ["O", 0.2588, 0.0495, 0.3308], ["O", 0.0465, 0.3349, 0.3853], ["O", 0.6443, 0.3769, 0.2054], ["O", 0.3755, 0.8716, 0.4559], ["Ga", 0.686, 0.0079, 0.7153], ["Zr", 0.7324, 0.8116, 0.0781], ["O", 0.9244, 0.3015, 0.6161], ["O", 0.1323, 0.5237, 0.4406], ["O", 0.3588, 0.1387, 0.7176], ["Zr", 0.9039, 0.5947, 0.0759], ["O", 0.2686, 0.245, 0.5077], ["O", 0.1722, 0.7256, 0.5381], ["Ga", 0.5976, 0.2558, 0.286], ["Zr", 0.139, 0.5635, 0.6169], ["O", 0.9594, 0.6218, 0.3723], ["O", 0.223, 0.9705, 0.6004], ["O", 0.0767, 0.1168, 0.4713], ["O", 0.9926, 0.8127, 0.6857], ["O", 0.5775, 0.5762, 0.3862], ["O", 0.8194, 0.3986, 0.3857]]}, "run_times": ["r²SCAN and HSE06 on the channel's crystal in our DFT code (8 atoms): 227 s on 16 vCPUs (AMD EPYC).", "melt, quench and vibrations of the glass with PET-MAD, 6 runs (117 atoms): 2,547 to 2,969 s each on 4 vCPUs (AMD EPYC).", "r²SCAN relaxation of the glass in our DFT code, 6 runs (117 atoms): 190 to 483 s each on 16 vCPUs (AMD EPYC, Intel Xeon).", "levels of the glass in our DFT code, once with HSE06 and twice with dielectric-dependent PBE0, 6 runs (117 atoms): 322 to 690 s each on 16 vCPUs (AMD EPYC, Intel Xeon).", "melt and quench of the insulator on the channel with PET-MAD, 10 runs (247 atoms): 619 to 1,587 s each on 16 vCPUs (AMD EPYC, Intel Xeon).", "r²SCAN relaxation of the stack in our DFT code, 10 runs (247 atoms): 268 to 1,060 s each on 16 vCPUs (Intel Xeon)."]}